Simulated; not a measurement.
{"formula": "Nb5Ga3", "space_group": "I4/mcm", "property": "relaxed structure and ground state", "method": {"name": "r²SCAN+rVV10", "program": "dft", "in_general": "The crystal is relaxed with density functional theory in a plane-wave PAW code, using r²SCAN+rVV10, with spin. That is r²SCAN, a meta-GGA functional, with the nonlocal rVV10 term for dispersion forces. DFT starts from a learned potential's guess (PET-MAD or PET-OMat) where that lies near the starting structure, and from the starting structure too where the guess goes far. A few collinear magnetic orders are tried wherever a moment survives, and the relaxation keeps the starting symmetry unless such an order lowers it. All this is at 0 K, for perfectly ordered crystals, without zero-point energy, spin–orbit coupling or a Hubbard U."}, "values": {"volume_Å3_per_atom": 16.68, "density_g_per_cm3": 8.38, "formation_energy_eV_per_atom": -0.423, "cohesive_energy_eV_per_atom": 5.79, "band_gap_eV": 0.0, "magnetic_order": "none"}, "structure": {"cell": {"a": 10.291, "c": 5.04}, "sites": [["Nb", "4b", 0, 0.5, 0.25], ["Nb", "16k", 0.076, 0.2207, 0], ["Ga", "4a", 0, 0, 0.25], ["Ga", "8h", 0.1652, 0.6652, 0]], "relaxed_in": "r²SCAN+rVV10", "starting_structure": "a calculated one from the Alexandria database", "before_relaxation": {"space_group": "I4/mcm", "cell": {"a": 10.311, "c": 5.068}, "sites": [["Nb", "4b", 0, 0.5, 0.25], ["Nb", "16k", 0.0754, 0.2207, 0], ["Ga", "4a", 0, 0, 0.25], ["Ga", "8h", 0.1652, 0.6652, 0]]}}, "notes_on_the_results": {"notes": ["Relaxed Nb₅Ga₃: space group I4/mcm, 16 atoms in the primitive cell, 16.68 Å³ per atom, 8.38 g/cm³", "Neighbours: Nb1 has 10 Nb (2 at 2.52 and 8 at 3.23 Å) and 4 Ga at 2.71 Å. Nb2 has 6 Ga at 2.71 to 2.93 Å and 9 Nb at 2.96 to 3.40 Å. Ga1 has 2 Ga at 2.52 Å and 8 Nb at 2.71 Å. Ga2 has 10 Nb at 2.71 to 2.93 Å.", "Formation energy: −0.423 eV per atom, from bcc Nb (space group Im-3m) and α-Ga (space group Cmce).", "Magnetism: no moments. No lower state came from starting with parallel spins.", "Band gap (r²SCAN+rVV10): none, so it is a metal. The density of states at the Fermi level, averaged over about 0.1 eV, is 0.52 per eV per atom."]}, "run_times": {"this_calculation": ["The learned potential PET-MAD, first guess at the structure, which DFT may not use (16 atoms): 9 s on 4 vCPUs (Intel Xeon).", "r²SCAN+rVV10 single point, 2 runs (16 atoms): 9 s (160 k-points, light settings) and 11 s (45 k-points, spin-polarised) on 4 vCPUs (AMD EPYC).", "r²SCAN+rVV10 single point, 3 runs (16 atoms): from 7 s (160 k-points, spin-polarised, light settings) to 11 s (320 k-points) on 16 vCPUs, summing to 25 s.", "r²SCAN+rVV10 relaxation (16 atoms, 160 k-points, 6 steps): 8 s on 16 vCPUs (AMD EPYC).", "r²SCAN+rVV10 single point with band energies (16 atoms, 160 k-points, bands at 129 k-points): 12 s on 16 vCPUs (AMD EPYC).", "Together these used 14 vCPU-minutes."]}}